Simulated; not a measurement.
{"film": "amorphous In–Ga–Zn oxide (In:Ga:Zn = 3:2:1)", "defect": "one added Cl", "series": "Added Cl atoms in amorphous In–Ga–Zn oxide (In:Ga:Zn = 3:2:1), from site to site", "method": "Plane-wave PAW DFT in our DFT code, at the one k-point (¼, ¼, ¼) and at the film's own fixed lattice. r²SCAN found the structures, with the middle of a smooth cutoff at 330 eV in the searches and then at 540 eV. HSE06, DD-PBE0 and HISS are single points at those structures, at 510 eV. DD-PBE0 has 1/ε∞ = 0.267 of exact exchange, by the film's calculated ε∞, and HISS is a double range-separated hybrid. An even number of electrons was relaxed without spin, and then tested for a lower magnetic state in r²SCAN, but not in the hybrids. \"HSE06, relaxed\" is no single point, but has each structure converged again in HSE06. At each charge DFT relaxed starting structures about the site. Where a first round of those gave a form of the wanted sort, with an even number of electrons, a learned potential proposed more. The lowest form of that sort was taken, which needn't be the lowest in the cell. Where hops were searched, it then settled, step by step, into any lower minimum that it reaches with its charge kept, either over less than 0.2 eV or, if that minimum is no hop away, by a way no higher than its lowest hop. The film wasn't annealed about it. Only the ion Cl⁻ was searched, between the film's atoms or in the place of an O that it pushes out. The first starts lay within about 3.5 Å of the chosen O, and were followed wherever they relaxed to. A formation energy has the Fermi level at the same method's conduction edge, counts Cl from ½Cl₂ at rest, and has Kumagai and Oba's correction for a charge's images. The edges are from a 2×2×2 mesh through Γ. Electrons that spread over more than a quarter of the atoms are the band's, and give no value. Atoms' charges and spins, lengths and harmonic wavenumbers are r²SCAN's, the last with all but the defect's own atoms held. A free energy adds the ideal gases, those atoms' modes and an O₂'s spin states, less the chosen O's three modes for each O of the film that those atoms include or replace, and no other change in the film's vibrations or edges. To see whether the glass itself had relaxed, each of r²SCAN's forms was undone and relaxed, which can miss a gain. A form one hop away wasn't, and may include one. It's the end of a hop that was recorded, and others may end lower. In, Ga and Zn count as bonded to O, F or N within 2.65, 2.35 and 2.5 Å, and to Cl within 0.35 more. Two anions are bonded within 2.1 Å, or 2.3 with Cl. A metal's count of O leaves out an added O₂. Its bond to O is broken or made if it passes that length by 0.15 Å on both sides. Coordinates are in Å from the middle of the defect's anions, or from the O that has most of a lone hole, as are a form's distances to the chosen site and to other forms. The film's change leaves out any atom that is added or taken out, with its bonds.", "film's_making": "The film is modelled by 8 cubic, periodic and stoichiometric cells of 174 atoms, with no surface and no hydrogen of their own. A learned potential cooled each from a melt, at 10 K/ps from 1,900 to 700 K, at no pressure. r²SCAN relaxed the cells to zero pressure, though a cube keeps a shear stress of about 1 GPa, and aged them: it put a vacancy (neutral, and +2) or a proton at each O, or a hydride beside each metal atom, relaxed, undid that and relaxed again, and kept any form that was over 0.04 eV lower with no O–O or metal–metal bond. A wider search can still find lower ones. A sputtered or ALD film isn't made so, and its structure may differ.", "known_errors": "At 30 sites of ten such defects in three compositions, r²SCAN's search was repeated with up to twice the starts and other random shakes. Of their 55 forms, 51 kept their energy within 0.05 eV. The other four differed by 0.3 to 0.5 eV (20 to 35% of r²SCAN's mean gap), two each way, so a search can miss a lower form. In cells four times as large, relaxed again in r²SCAN at the lower cutoff and with no new search, 55 formation energies moved by 0.13 eV, and 39 levels by 0.12 (root mean squares; both about 9% of that gap). Those of charged added O, of two holes and of two trapped electrons moved by up to 0.5. At the same structures, 16 r²SCAN levels differed in VASP by 0.04 eV, and 47 formation energies by 0.08 (root mean squares; 3 and 6% of that gap).", "lab_check": "No energy or level of this defect in an amorphous film was compared with a measurement, so those and their trends with composition are unchecked. In crystals, the enthalpies of making ZnCl₂, GaCl₃ and InCl₃ from their metals' oxides and Cl₂, with O₂ given off, were compared with measured ones, at 298 K and with r²SCAN's harmonic modes. HSE06's were 0.06 eV off for each Cl (a root mean square; 25% of these small enthalpies), within our bar of 0.2 eV, r²SCAN's 28%, DD-PBE0's 24% and HISS's 9%. HSE06's changes between metals were off by 12% of the measured changes, within our bar of 50%. None has dispersion, which would lower these open crystals, so errors may cancel there. HSE06's gap of amorphous InGaZnO₄ is 21% under measured ones, and DD-PBE0's and HISS's are 8 to 9% over.", "cell": {"atoms": "In36 Ga24 Zn12 O102", "side_Å": 13.07, "film's_density_g/cm³": 6.15}, "site": "cell 7, site 80, an O that was chosen at random, apart from its cell's others", "cell's_gap_eV": {"r²SCAN": 1.29, "HSE06": 2.39, "DD-PBE0": 3.25, "HISS": 3.32, "HSE06, relaxed": 2.43}, "calculated_static_permittivity_in_the_correction": 14.0, "charges": [{"charge": "−1", "starting_structures": "45", "it_is": "a chloride ion", "its_anions": [{"atom": "Cl", "its_metals_(and_how_many_O_each_has)": "Ga at 2.44 Å (4 O), In at 2.55 Å (4 O), In at 2.69 Å (5 O)", "Bader_charge_e": -0.67}], "from_the_chosen_site_Å": 4.21, "film's_change": {"furthest_move": "O by 0.80 Å", "move_over_0.5_Å": "1 O", "bonds_broken": "1 In–O"}, "atoms_within_3.5_Å_xyz": "Cl 0.00 0.00 0.00; Ga -1.14 -1.94 -0.96; In 1.22 2.15 0.61; In -1.41 -0.86 2.12; O 0.08 -1.47 -2.33; O -0.96 -2.57 0.80; O -0.45 2.21 1.78; O 2.85 0.79 0.43; O -2.96 -0.05 0.90; O -2.44 -0.88 -1.82; O 0.63 2.91 -1.28; Zn 3.18 0.01 -1.32; O 2.27 -2.00 1.70", "its_own_atoms'_wavenumbers_cm⁻¹": [305, 190, 96], "formation_energy_eV": {"r²SCAN": -0.32, "HSE06": -0.19, "DD-PBE0": -0.6, "HISS": -0.79, "HSE06, relaxed": -0.24}, "of_which_the_images'_correction_in_r²SCAN_eV": 0.1, "to_add_for_a_free_energy_eV": {"against": "1 bar of Cl₂", "100 °C": 0.33}}], "note_on_the_runs": "A run of rough relaxations has up to four, with the time of all and the steps of the longest.", "run_times": ["rough r²SCAN relaxations of a search, in our DFT code, 13 runs (174 to 175 atoms): 76 to 1,347 s each on 4 vCPUs (AMD EPYC, Intel Xeon).", "relaxations with a learned potential, and not DFT (175 atoms): 6 s on one shared H100.", "r²SCAN relaxation and single point, in our DFT code (175 atoms): 203 s on 8 vCPUs (AMD EPYC).", "single points in HSE06, DD-PBE0, HISS, with the search for lower states, in our DFT code (175 atoms): 53 s on one H100.", "HSE06 relaxation and single point, in our DFT code (175 atoms): 31 s on one H100.", "r²SCAN force constants by finite differences, in our DFT code, 2 runs (174 to 175 atoms): 230 to 235 s each on 8 vCPUs (AMD EPYC).", "the molecule Cl₂ in each method, with its modes, in our DFT code (2 atoms): 168 s on 8 vCPUs (AMD EPYC).", "rough r²SCAN relaxations of a search, in our DFT code (174 atoms): 15 s on one H200.", "r²SCAN relaxation and single point, in our DFT code (174 atoms): 17 s on one H200.", "single points in HSE06, DD-PBE0, HISS, with the search for lower states, in our DFT code (174 atoms): 40 s on one H200.", "HSE06 relaxation and single point, in our DFT code (174 atoms): 29 s on one H200.", "single points in r²SCAN, HSE06, DD-PBE0, HISS, with the search for lower states, in our DFT code (174 atoms): 172 s on one H200.", "single points in HSE06, with the search for lower states, in our DFT code (174 atoms): 41 s on one H200."]}